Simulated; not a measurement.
{"formula": "K3Cu(CN)4", "space_group": "R3c", "property": "Bader charges", "method": {"name": "r²SCAN, with Bader's analysis of the density", "program": "our DFT code", "known_error": "In our tests on over 100 crystals, our DFT code's and VASP's mean charges of an element differed by 0.01 e in the median, and by about 0.3 e at most, in perchlorates, where our DFT code's match a calculation with all the electrons."}, "notes": ["A Bader charge is not an oxidation state: in a salt it's usually smaller, and in an alloy it also counts how the atoms share the space.", "Our own script averages the atoms' charges, and gives any maximum of the density on a bond between two like atoms of a non-metal or metalloid to those atoms.", "The remaining notes are on the crystal's structure and ground state.", "The gap in r²SCAN is typically 20 to 30% too narrow, by our tests."], "values": {"mean_charges_e": {"K": 0.88, "Cu": 0.68, "C": 0.72, "N": -1.55}, "mean_basin_volumes_Å3": {"K": 21.4, "Cu": 13.8, "C": 14.0, "N": 22.7}}, "structure": {"cell": {"a": 9.64, "c": 17.042}, "sites": [["K", "18b", 0.044, 0.4275, 0], ["Cu", "6a", 0, 0, 0.0567], ["C", "6a", 0, 0, 0.1712], ["C", "18b", 0.0171, 0.1971, 0.5198], ["N", "6a", 0, 0, 0.2399], ["N", "18b", 0.0107, 0.3803, 0.1684]], "relaxed_in": "r²SCAN", "starting_structure": "a calculated one from the Materials Project"}, "ground_state": {"method": "r²SCAN", "program": "our DFT code", "energy_above_hull_meV_per_atom": 44, "magnetic_order": "none"}, "run_times": {"this_property": ["Our DFT code, r²SCAN single point with Bader charges (24 atoms, 80 k-points): 47 s on 4 vCPUs (AMD EPYC)."]}}